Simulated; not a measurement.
{"formula": "Y4Al3Si", "space_group": "Imm2", "property": "Bader charges", "method": {"name": "r²SCAN, with Bader's analysis of the density", "program": "our DFT code", "known_error": "In our tests on over 100 crystals, our DFT code's and VASP's mean charges of an element differed by 0.01 e in the median, and by about 0.3 e at most, in perchlorates, where our DFT code's match a calculation with all the electrons."}, "notes": ["Sites are numbered by element in the order of the structure's list, and are given only where an element's atoms differ by 0.05 e or more.", "A Bader charge is not an oxidation state: in a salt it's usually smaller, and in an alloy it also counts how the atoms share the space.", "Our own script averages the atoms' charges, and gives any maximum of the density on a bond between two like atoms of a non-metal or metalloid to those atoms.", "Electrons between the atoms, as in an electride, count as an atom's unless the density has a maximum there."], "caution": "The crystal's structure or ground state is in some doubt; see the notes after the results.", "structure": {"cell": {"a": 3.975, "b": 4.348, "c": 22.386}, "sites": [["Y", "2a", 0, 0, 0], ["Y", "2a", 0, 0, 0.3951], ["Y", "2b", 0, 0.5, 0.1544], ["Y", "2b", 0, 0.5, 0.757], ["Al", "2a", 0, 0, 0.5423], ["Al", "2a", 0, 0, 0.86], ["Al", "2b", 0, 0.5, 0.6124], ["Si", "2b", 0, 0.5, 0.2899]], "relaxed_in": "r²SCAN", "starting_structure": "a calculated one, made by putting other elements into a structure from the Materials Project or the Crystallography Open Database and relaxing it with the learned potential PET-OMat"}, "values": {"mean_charges_e": {"Y": 1.46, "Al": -1.11, "Si": -2.52}, "charges_of_unlike_sites_e": {"Y1": 1.44, "Y2": 1.44, "Y3": 1.45, "Y4": 1.53, "Al1": -1.4, "Al2": -0.52, "Al3": -1.42}, "mean_basin_volumes_Å3": {"Y": 18.5, "Al": 28.6, "Si": 33.7}}, "ground_state": {"method": "r²SCAN", "program": "our DFT code", "energy_above_hull_meV_per_atom": 5, "magnetic_order": "antiferromagnetic", "kind_of_order_is_decided_in_this_method": false}, "notes_on_the_results": {"notes": ["The remaining notes are on the crystal's structure and ground state.", "The magnetic order is undecided, since the lowest states are too close to rank with confidence. Only some starts reach its moments, and DFT often gives such a metal moments that the real one lacks, so this one's may not be real."]}, "run_times": {"this_property": ["Our DFT code, r²SCAN single point with Bader charges (16 atoms, 280 k-points, spin-polarised): 73 s on 16 vCPUs (AMD EPYC)."]}}